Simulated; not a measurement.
{"material": "amorphous Co₇₃B₂₇", "nominal_atomic_percent": {"B": 27.0, "Co": 73.0}, "how_its_cells_were_made": "The learned potential PET-OMat-S 1.0 cooled 4 melts of about 100 atoms (starting temperature 2300 to 2800 K) at 64 to 76 K/ps, with its pressure corrected to DFT's, to 45% of their starting temperature, and then to 300 K in a few ps. VASP, in r²SCAN at one k-point, with collinear spin from a ferromagnetic start, then relaxed each glass's atoms and volume at 0 K. So fast a quench leaves more disorder than a real glass has, and the composition may really crystallise or unmix.", "cell": "Number 3 of 4. One cell's values scatter about the glass's.", "atoms_in_the_cell": {"B": 27, "Co": 73}, "structure": {"method": "A learned potential's quench, relaxed in r²SCAN by VASP.", "cubic_cell_side_angstrom": 9.772, "positions_angstrom": {"B": [[3.02, 7.32, 0.91], [7.19, 7.15, 0.13], [8.93, 5.91, 7.28], [8.42, 1.9, 9.07], [7.37, 6.28, 4.53], [4.51, 4.3, 3.49], [2.24, 5.19, 6.19], [3.09, 0.28, 3.48], [7.68, 8.69, 7.18], [5.46, 9.68, 0.89], [2.09, 1.44, 4.62], [1.86, 0.86, 6.44], [0.73, 5.09, 3.05], [8.3, 8.54, 0.47], [5.99, 0.55, 4.96], [5.14, 7.73, 2.97], [1.1, 0.42, 0.87], [9.67, 9.42, 3.97], [9.32, 3.51, 9.12], [2.18, 5.67, 8.01], [4.61, 8.0, 8.03], [0.32, 7.84, 5.15], [9.52, 3.09, 6.05], [5.02, 7.58, 6.24], [0.84, 8.23, 8.52], [6.51, 3.77, 6.03], [9.08, 1.4, 3.33]], "Co": [[8.53, 5.26, 3.23], [1.63, 3.85, 9.57], [3.96, 6.13, 7.04], [0.69, 6.08, 9.3], [7.99, 9.59, 5.36], [3.07, 7.88, 2.89], [8.31, 4.72, 5.7], [5.07, 1.8, 1.39], [9.61, 2.06, 0.98], [4.41, 3.15, 9.37], [0.52, 5.56, 5.04], [9.19, 9.49, 1.96], [4.34, 0.09, 8.99], [1.46, 3.32, 2.2], [3.91, 1.08, 5.4], [8.88, 6.81, 1.37], [6.11, 1.67, 8.72], [6.78, 9.13, 9.04], [1.11, 8.16, 0.77], [4.63, 6.24, 4.43], [0.83, 7.23, 3.2], [9.39, 4.46, 1.24], [1.29, 0.96, 2.83], [4.95, 7.7, 0.32], [0.18, 9.24, 6.85], [4.25, 6.0, 2.05], [4.36, 3.96, 5.56], [0.5, 2.0, 7.74], [8.71, 7.6, 8.47], [2.59, 4.89, 3.88], [8.2, 5.3, 9.05], [7.92, 3.3, 7.56], [4.15, 8.66, 4.79], [3.34, 2.45, 3.43], [0.2, 1.29, 5.24], [5.6, 2.28, 3.88], [5.02, 0.01, 2.94], [3.35, 1.71, 7.66], [2.49, 6.99, 5.17], [7.95, 0.95, 7.32], [6.19, 5.8, 6.07], [6.54, 6.32, 2.54], [7.22, 3.33, 0.25], [1.88, 0.16, 8.73], [5.76, 9.38, 6.78], [7.73, 2.33, 5.09], [0.47, 4.45, 7.41], [5.69, 4.36, 7.92], [8.38, 7.24, 5.99], [9.33, 0.1, 9.23], [6.34, 7.03, 7.95], [0.0, 3.33, 3.95], [5.97, 5.48, 0.23], [3.09, 3.94, 7.64], [3.15, 9.53, 1.3], [5.69, 2.09, 6.52], [3.12, 8.92, 6.87], [5.81, 4.01, 1.94], [2.59, 1.86, 0.53], [8.44, 7.82, 3.6], [1.76, 9.22, 4.82], [1.92, 3.1, 5.74], [0.91, 6.92, 7.01], [3.52, 3.9, 1.56], [7.74, 2.83, 2.59], [6.48, 4.43, 4.13], [6.34, 8.07, 4.6], [3.65, 5.5, 9.49], [2.74, 7.56, 8.75], [1.81, 5.79, 1.54], [7.29, 0.5, 3.31], [7.41, 0.96, 0.92], [6.82, 8.48, 1.8]]}}, "density": {"method": "The volume that VASP's r²SCAN gave after the learned potential's quench.", "known_error": "Against 31 measured amorphous metals it was 3% high on average, and its root-mean-square error in a change was 9%.", "g_per_cm3": 8.17}}